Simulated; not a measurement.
{"material": "amorphous As₄₂Ge₁₃Se₄₅", "nominal_atomic_percent": {"As": 42.0, "Ge": 13.0, "Se": 45.0}, "how_its_cells_were_made": "A learned potential (a NEP) cooled 6 melts of about 100 atoms (starting temperature 1200 K) at 0.7 K/ps, under 0.3 GPa, and another, PET-MAD, annealed them. VASP, in r²SCAN+rVV10 without spin, then relaxed each glass's atoms and volume at 0 K. The melts were cooled under a load, which was chosen to bring six trial glasses near their measured densities. So fast a quench leaves more disorder than a real glass has, and the composition may really crystallise or unmix.", "cell": "Number 6 of 6. One cell's values scatter about the glass's.", "atoms_in_the_cell": {"As": 42, "Ge": 13, "Se": 45}, "structure": {"method": "A learned potential's quench, last relaxed in r²SCAN+rVV10 by our DFT code.", "cubic_cell_side_angstrom": 14.137, "positions_angstrom": {"As": [[0.23, 6.21, 12.83], [2.43, 10.07, 0.8], [3.35, 2.9, 2.37], [0.02, 3.25, 1.33], [12.19, 4.73, 1.7], [7.17, 1.2, 9.85], [5.23, 12.23, 7.64], [0.58, 13.06, 6.72], [3.86, 13.58, 0.49], [6.29, 13.6, 2.83], [9.34, 7.16, 10.39], [3.41, 11.0, 2.88], [8.85, 12.85, 11.91], [8.17, 12.52, 4.11], [4.98, 4.26, 3.65], [3.14, 10.6, 7.9], [1.17, 9.29, 10.79], [13.63, 0.67, 8.12], [11.05, 11.03, 5.88], [6.98, 7.61, 12.95], [7.43, 13.72, 6.22], [9.74, 6.88, 3.57], [11.67, 13.51, 8.87], [8.83, 4.73, 12.25], [6.84, 3.18, 12.44], [3.82, 3.42, 10.61], [5.94, 4.33, 0.26], [4.0, 11.37, 13.52], [1.59, 12.19, 8.8], [5.82, 1.55, 7.78], [6.84, 2.66, 4.38], [9.96, 9.76, 13.45], [3.78, 7.96, 0.78], [3.77, 0.04, 8.16], [3.52, 10.09, 10.29], [7.11, 6.08, 5.58], [5.57, 0.65, 4.96], [1.76, 4.8, 2.18], [2.09, 1.71, 9.95], [8.34, 13.18, 9.45], [2.39, 5.07, 9.39], [6.16, 12.09, 9.96]], "Ge": [[11.69, 11.96, 0.93], [1.55, 8.14, 3.91], [12.28, 1.73, 6.4], [6.39, 7.96, 8.39], [1.45, 4.64, 4.62], [11.16, 13.92, 12.18], [9.89, 2.83, 13.38], [9.19, 1.38, 5.64], [0.45, 4.69, 10.87], [12.39, 9.35, 3.24], [12.68, 7.12, 9.7], [13.6, 3.14, 4.81], [8.78, 9.75, 6.14]], "Se": [[10.3, 2.74, 7.32], [12.41, 9.03, 5.6], [10.07, 9.08, 2.66], [12.82, 11.68, 2.98], [13.98, 7.88, 2.22], [3.93, 3.06, 0.03], [9.32, 11.66, 0.73], [8.57, 6.18, 0.02], [3.5, 3.82, 5.52], [12.64, 4.77, 9.47], [1.04, 6.73, 5.74], [0.71, 2.53, 11.79], [12.35, 10.19, 13.69], [13.91, 1.61, 3.03], [1.52, 3.18, 8.12], [7.38, 6.49, 3.2], [8.08, 1.28, 13.37], [11.31, 2.11, 11.63], [3.73, 7.52, 3.21], [4.74, 8.01, 10.11], [6.01, 8.9, 0.68], [7.43, 1.53, 2.3], [5.22, 3.68, 8.63], [2.59, 0.09, 6.0], [11.97, 11.24, 8.08], [2.4, 13.03, 12.78], [11.16, 0.16, 4.97], [9.52, 10.63, 11.27], [5.4, 0.05, 11.04], [12.81, 12.82, 10.86], [2.16, 7.55, 12.14], [1.7, 10.41, 4.56], [11.96, 4.71, 4.08], [9.31, 7.25, 6.0], [7.81, 9.9, 8.33], [10.49, 3.02, 1.53], [5.44, 7.67, 6.19], [12.49, 7.43, 12.07], [7.1, 10.38, 4.55], [5.32, 5.89, 12.62], [10.81, 8.25, 8.87], [2.46, 13.15, 2.42], [0.57, 8.05, 8.82], [7.79, 6.09, 8.98], [12.17, 14.12, 0.21]]}}, "density": {"method": "The volume that VASP's r²SCAN+rVV10 gave after the learned potential's quench.", "known_error": "It was about 4% under the measured density in 32 chalcogenide glasses and films.", "g_per_cm3": 4.49}, "thermal_conductivity": {"method": "Calculated by the harmonic theory of Allen and Feldman, in r²SCAN+rVV10 without spin, by our plane-wave PAW DFT code. That relaxed the cell's atoms again at its volume, to 0.003 eV/Å, and found its force constants by perturbation theory, at 300 eV and Γ. They were interpolated to 4×4×4 wavevectors. The long-ranged forces of the Born charges are left out in this cell, where the filled and empty levels at that k-point, which may be a defect's, lie within 0.5 eV, and the levels there are smeared by 0.05 eV. A mode's diffusivity sums its couplings to the others by the heat flux, and we gave that sum's delta function a Gaussian's standard deviation of 0.41 meV, which is four spacings of the lower half of the modes. The modes have Bose–Einstein statistics, and the structure is frozen at every temperature. Anharmonicity, the long free paths of sound waves, any electrons' heat and a film's interfaces are left out.", "known_error": "It usually reads low, and it failed its check on changes. For about 35 chalcogenide glasses and films at room temperature, it gave a median of about 0.75 of the measured value, and 0.6 to 1.15 for eight in ten. Most bulk selenides read about 0.7, as did Ge₂Sb₂Te₅, the best-measured film, while one laboratory's films and two Te-rich glasses mostly read high. It followed the changes among bulk Ge–Ga–Se glasses, but among like tellurides it did worse than assuming none. Other temperatures are unchecked, and many such glasses soften or crystallise below 600 K.", "at_300_k_w_per_m_k": 0.155, "along_x_y_and_z_at_300_k_w_per_m_k": [0.177, 0.153, 0.135], "by_temperature_w_per_m_k": {"100 K": 0.14, "150 K": 0.149, "200 K": 0.152, "250 K": 0.154, "300 K": 0.155, "400 K": 0.156, "500 K": 0.157, "600 K": 0.157}}, "run_times": ["r²SCAN+rVV10 relaxation, perturbation theory and Allen–Feldman sums in our DFT code (100 atoms): 1,061 s on 16 vCPUs (AMD EPYC)."]}